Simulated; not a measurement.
{"formula": "C10H18O7", "space_group": "P2_1", "property": "band gap", "method": {"name": "HSE06, without phonons or spin–orbit coupling, but for the values that name the coupling", "program": "dft", "known_error": "In our tests on crystals of molecules or rare-gas atoms, HSE06's gap was 2 to 4.6 eV narrower than our G₀W₀'s and 3.8 narrower than one measured band gap, though 0.3 above one edge of absorption."}, "notes": ["HSE06's band edges were sought on its k-mesh, at points where the ground state's bands lie at or near their edges, and where its own levels pointed to a narrower gap. So a place that symmetry doesn't fix is usually taken from those bands, and is only rough.", "Coordinates of k are in the reciprocal axes of the conventional cell."], "values": {"band_gap_eV": 6.63, "gap_type": "indirect, but nearly direct", "valence_top_at": "near k = (0.33, 0, 0)", "conduction_bottom_at": "zone-boundary point k = (0, 0, 0.5)", "least_direct_gap_eV": 6.65, "least_direct_gap_at": "near k = (0.07, 0, −0.49)", "band_gap_with_spin_orbit_eV": 6.63}, "structure": {"cell": {"a": 5.622, "b": 7.817, "c": 12.92, "beta": 88.7}, "sites": [["C", "2a", -0.0002, 0, 0.115], ["C", "2a", 0.0536, 0.2354, 0.2242], ["C", "2a", 0.1623, 0.2003, 0.6781], ["C", "2a", 0.1526, 0.4362, 0.9733], ["C", "2a", 0.1579, 0.7431, 0.4377], ["C", "2a", 0.21, 0.3249, 0.7636], ["C", "2a", 0.2358, 0.8528, 0.5262], ["C", "2a", 0.369, 0.2473, 0.8456], ["C", "2a", 0.3948, 0.3801, 0.9314], ["C", "2a", 0.4291, 0.7707, 0.5898], ["H", "2a", -0.0305, 0.3567, 0.2437], ["H", "2a", 0.0389, 0.1018, 0.7047], ["H", "2a", 0.0609, 0.327, 1.0089], ["H", "2a", 0.0775, 0.8851, 0.5726], ["H", "2a", 0.075, 0.1586, 0.2943], ["H", "2a", 0.1079, 0.0973, 0.9006], ["H", "2a", 0.1824, 0.0233, 0.0876], ["H", "2a", 0.2285, 0.2594, 0.1879], ["H", "2a", 0.2676, 0.6581, 0.0251], ["H", "2a", 0.2988, 0.4389, 0.7317], ["H", "2a", 0.2992, 0.9739, 0.4927], ["H", "2a", 0.3293, 0.1445, 0.6499], ["H", "2a", 0.3755, 0.6427, 0.6149], ["H", "2a", 0.416, 0.9067, 0.9434], ["H", "2a", 0.405, 0.2607, 0.4552], ["H", "2a", 0.4818, 0.4927, 0.8966], ["H", "2a", 0.4643, 0.8479, 0.6581], ["H", "2a", 0.4553, 0.721, 0.1891], ["O", "2a", 0.0172, 0.8726, 0.1923], ["O", "2a", 0.0603, 0.2905, 0.5925], ["O", "2a", 0.0992, 0.6521, 0.8465], ["O", "2a", 0.1727, 0.5608, 0.0523], ["O", "2a", 0.2792, 0.0879, 0.8822], ["O", "2a", 0.272, 0.6277, 0.3986], ["O", "2a", 0.4645, 0.8123, 0.9885]], "relaxed_in": "r²SCAN+rVV10", "starting_structure": "a measured one from the Crystallography Open Database"}, "ground_state": {"method": "r²SCAN+rVV10", "program": "dft", "energy_above_hull_meV_per_atom": 193, "band_gap_eV": 5.34, "magnetic_order": "none"}, "notes_on_the_results": {"notes": ["Spin–orbit coupling doesn't change the gap in r²SCAN on this structure, and so is taken not to change HSE06's.", "The remaining notes are on the crystal's structure and ground state.", "Its volume ends 8% smaller than in the measured structure from which it began. The calculation leaves out thermal and zero-point expansion."]}, "run_times": {"this_property": ["HSE06 single point with band energies (70 atoms, 18 k-points, bands at 7 k-points): 53 s on 32 vCPUs (Intel Xeon).", "r²SCAN single point, 2 runs (70 atoms): 22 s (16 k-points) and 39 s (72 k-points) on 16 vCPUs (Intel Xeon).", "r²SCAN single point with band energies, 3 runs (70 atoms, 16 k-points): from 8 s (bands at 10 k-points) to 75 s (bands at 57 k-points) on 16 vCPUs, summing to 2.0 min.", "r²SCAN+SOC single point with band energies (70 atoms, 16 k-points, with a search for the band edges over many further k-points): 2.4 min on 16 vCPUs (AMD EPYC).", "Together these used 1.9 vCPU-hours.", "Of these, the runs added for a study of the band edges with spin–orbit coupling (methods run: r²SCAN, r²SCAN+SOC) used 86 vCPU-minutes.", "A calculation may also rest on runs that weren't added for it."]}}